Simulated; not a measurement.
{"formula": "Hf3Au5", "space_group": "P4/mmm", "property": "optical response and colour of a metal", "method": {"name": "r²SCAN", "program": "dft", "known_error": "In our tests on 21 metals, its reflectance near 633 nm missed the measured one by 4 percentage points in the median, but by 19 to 28 in copper, TiN and AuAl₂, and in an earlier test by 38 in VN."}, "notes": ["The spectrum is that of independent particles, without local fields or spin–orbit coupling. The free electrons' damping isn't calculated, but taken as 0.1 eV. The transitions between bands are smeared by 0.1 eV, and their lifetimes, which would smooth peaks and dips, are left out.", "A reflectance is a flat surface's at normal incidence, and the colour is that of its mirror reflection in daylight. They and ε are means over polarisations. The film is free-standing and has that mean ε, and the sunlight is AM1.5G. The sphere is far smaller than the wavelength, and a value for a range is a mean over photon energy.", "r²SCAN puts the filled d bands of Au too high, so any transitions from them begin too low, in a true metal by some tenths of an eV. These are the figures of the magnetic order that is given, and can change much with that order. The plasma energy and colour can be far off if the moments are false.", "The lowest plasmon is taken as the first energy at which ε₁ rises through zero with an ε₂ under 2, or under 5 if that zero is sharp. The strongest peak of energy loss can lie far higher. Over 8 eV ε₁ often grazes zero, so the plasmon can be many eV wide, and another zero could have counted. Its energy hasn't been tested against measurement."], "caution": "The crystal's structure or ground state is in some doubt; see the notes after the results.", "structure": {"cell": {"a": 3.524, "c": 12.004}, "sites": [["Hf", "1a", 0, 0, 0], ["Hf", "2h", 0.5, 0.5, 0.3647], ["Au", "1b", 0, 0, 0.5], ["Au", "2g", 0, 0, 0.2451], ["Au", "2h", 0.5, 0.5, 0.121]], "relaxed_in": "r²SCAN", "starting_structure": "a calculated one from the Alexandria database"}, "values": {"unscreened_plasma_energy_of_free_electrons_eV": 2.84, "least_unscreened_plasma_energy_over_polarisations_eV": 1.77, "polarisation_of_plasmon_and_onset": "across c", "lowest_plasmon_eV": 11.33, "interband_onset_eV": null, "reflectance_percent": {"450 nm": 47, "550 nm": 45, "633 nm": 48, "650 nm": 49}, "permittivity_at_633_nm": {"ε1": 4.4, "ε2": 18}, "interband_ε2": {"0.5 eV": 31, "0.75 eV": 30, "1 eV": 32, "1.25 eV": 28, "1.5 eV": 23, "2 eV": 17, "3 eV": 14, "5 eV": 11}, "colour_CIELAB": {"L*": 74, "a*": 2, "b*": 0, "C*": 2}, "sunlight_absorbed_by_an_opaque_piece_percent": 49, "daylight_through_a_10_nm_film_percent": 27, "width_of_hyperbolic_range_eV": 0.0, "absorption_of_a_small_sphere_in_water_um2_per_um3": {"400 to 700 nm": 14, "700 to 1350 nm": 5.1}, "mean_interband_ε2_from_800_to_2500_nm": 29}, "ground_state": {"method": "r²SCAN", "program": "dft", "energy_above_hull_meV_per_atom": 35, "magnetic_order": "ferromagnetic", "kind_of_order_is_decided_in_this_method": false}, "notes_on_the_results": {"notes": ["The free electrons' plasma energy is 2.84 eV (3.2 across c and 1.8 along c). The plasmon is given for light polarised across c, where the crystal conducts best. That polarisation's ε₁ first rises through zero at 0.63 eV, but with an ε₂ of 32 that is too damped to count as a plasmon. The lowest zero that is sharp, or has little loss, is the plasmon at 11.33 eV.", "Up to 8 eV, the mean ε₂ of the transitions between bands has a local peak of 12 at 5.4 eV. For light polarised across c, the ε₂ of the transitions between bands is already over 1 at 0.3 eV, the lowest energy that is looked at, so no onset is given. A clear window, in which it stays under 1 just above the plasmon, is looked for only where the plasmon lies under 5 eV.", "At 633 nm, depending on the polarisation, it reflects 47% across c and 50% along c, a contrast of 3 points.", "Between 0.5 and 5 eV, a small sphere of it in water absorbs with its most prominent peak at 4.14 eV, where its cross-section for each volume is 35 μm² per μm³ and ε is 1.1 + 6.9i for the polarisation that absorbs most. The sphere's plasmon needs ε₁ near −3.5 and a small ε₂.", "From 2.84 eV to 3.94 eV, ε₁ is negative for one polarisation and positive for another, and that is the widest of several such stretches. But to count as hyperbolic it has to be larger in size than ε₂ in both, and no such range is 0.05 eV wide. Within that stretch it comes nearest at 3.64 eV, where ε is 3.4 + 12i across c and −1.8 + 10i along c.", "The remaining notes are on the crystal's structure and ground state.", "The magnetic order is undecided, since the lowest states are too close to rank with confidence. DFT often gives a metal weak moments that the real one lacks, so this one's may not be real.", "The moments vanish in a run with spin–orbit coupling, so the magnetic order that is given may exist only without it."]}, "run_times": {"this_property": ["r²SCAN single point with independent-particle optics (8 atoms, 588 k-points, 147-point k-mesh for the optics, 147 bands, k·p interpolation between the k-points, spin-polarised): 2.4 min on 4 vCPUs (AMD EPYC)."]}}